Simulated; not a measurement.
{"formula": "Sr3Co2CmO8", "space_group": "Cm", "property": "electric field gradients and quadrupole couplings", "method": {"name": "r²SCAN+U (U = 2.3 eV on Co)", "program": "dft", "known_error": "In our tests on 74 crystals, none a known magnet or with a U, 83 quadrupole couplings lay typically 10% from the measured ones, but small ones can be far off, and in four salts with nearly degenerate d orbitals Fe's Mössbauer splittings were mostly 1.6 to 3 times too large."}, "notes": ["The gradients are for atoms at rest. Vzz is the tensor's principal value of largest size. A coupling is the size of eQVzz/h, for the isotope's tabulated quadrupole moment Q (Stone, IAEA, INDC(NDS)-0833, 2021). A site's number counts its element's sites in the structure's order.", "Spin–orbit coupling is left out, which can move the gradients at and beside Cm. In our tests it moved some heavy elements' by next to nothing, and Bi's in Bi₂Se₃ by over half.", "The gradients are those of the magnetic state, whose order, uneven filling of the orbitals or slight distortion can give a site a gradient or an asymmetry that the structure's symmetry forbids. Where it makes a site's atoms differ, the largest is given. An NQR line leaves out the hyperfine field of that order, which would split it.", "The remaining notes are on the crystal's structure and ground state.", "Nearly all the compounds of Cm from which the hull is built are copies of like elements' compounds, so a missing competing phase is likelier than usual.", "r²SCAN+U can choose the wrong magnetic order, or give one to a crystal that really has none.", "With a U, an order of the d orbitals can distort a crystal far more than it really does."], "caution": "Some of these results are doubtful; see the notes after them.", "structure": {"cell": {"a": 12.217, "b": 5.383, "c": 5.416, "beta": 90.1}, "sites": [["Sr", "2a", 0, 0, 0], ["Sr", "2a", 0.2123, 0, 0.5012], ["Sr", "2a", 0.4963, 0, 0.5061], ["Co", "2a", 0.3578, 0, 0.0011], ["Co", "2a", 0.8569, 0, 0.5023], ["Cm", "2a", 0.7192, 0, 0.0177], ["O", "2a", 0.0122, 0, 0.5126], ["O", "2a", 0.1987, 0, 0.0118], ["O", "2a", 0.5256, 0, 0.9928], ["O", "2a", 0.6966, 0, 0.4748], ["O", "4b", 0.3471, 0.2568, 0.7595], ["O", "4b", 0.3561, 0.2538, 0.247]], "relaxed_in": "r²SCAN+U (U = 2.3 eV on Co)", "starting_structure": "a guess, made by putting other elements into another crystal's structure, with its cell estimated from like compounds, by learned potentials and a fit to DFT's volumes"}, "values": {"sites": {"Sr1": {"Vzz_1e21_V_per_m2": -3.02, "asymmetry": 0.21, "isotope": "87Sr", "quadrupole_coupling_size_MHz": 22.3, "highest_NQR_line_MHz": 3.7}, "Sr2": {"Vzz_1e21_V_per_m2": -1.94, "asymmetry": 0.62, "isotope": "87Sr", "quadrupole_coupling_size_MHz": 14.3, "highest_NQR_line_MHz": 2.3}, "Sr3": {"Vzz_1e21_V_per_m2": -2.02, "asymmetry": 0.82, "isotope": "87Sr", "quadrupole_coupling_size_MHz": 14.9, "highest_NQR_line_MHz": 2.34}, "Co1": {"Vzz_1e21_V_per_m2": 10.8, "asymmetry": 0.62, "Vzz_axis": "at 52° to its shortest bond (to O)", "isotope": "59Co", "quadrupole_coupling_size_MHz": 110, "highest_NQR_line_MHz": 22.6}, "Co2": {"Vzz_1e21_V_per_m2": 12.1, "asymmetry": 0.27, "Vzz_axis": "at 52° to its shortest bond (to O)", "isotope": "59Co", "quadrupole_coupling_size_MHz": 123, "highest_NQR_line_MHz": 26.2}, "Cm": {"Vzz_1e21_V_per_m2": null}, "O1": {"Vzz_1e21_V_per_m2": 9.37, "asymmetry": 0.14, "isotope": "17O", "quadrupole_coupling_size_MHz": 5.8, "highest_NQR_line_MHz": 1.73}, "O2": {"Vzz_1e21_V_per_m2": 8.36, "asymmetry": 0.4, "isotope": "17O", "quadrupole_coupling_size_MHz": 5.17, "highest_NQR_line_MHz": 1.51}, "O3": {"Vzz_1e21_V_per_m2": 7.52, "asymmetry": 0.08, "isotope": "17O", "quadrupole_coupling_size_MHz": 4.65, "highest_NQR_line_MHz": 1.39}, "O4": {"Vzz_1e21_V_per_m2": 6.75, "asymmetry": 0.56, "isotope": "17O", "quadrupole_coupling_size_MHz": 4.18, "highest_NQR_line_MHz": 1.19}, "O5": {"Vzz_1e21_V_per_m2": 12.7, "asymmetry": 0.24, "isotope": "17O", "quadrupole_coupling_size_MHz": 7.89, "highest_NQR_line_MHz": 2.34}, "O6": {"Vzz_1e21_V_per_m2": 13.2, "asymmetry": 0.24, "isotope": "17O", "quadrupole_coupling_size_MHz": 8.17, "highest_NQR_line_MHz": 2.42}}}, "ground_state": {"method": "r²SCAN+U", "program": "dft", "energy_above_hull_meV_per_atom": 19, "magnetic_order": "ferromagnetic"}, "notes_on_the_results": {"notes": ["In 10²¹ V/m², Vzz comes out as −27.0 (asymmetry 0.13) at Cm. That isn't given as a value, since the f shell may be partly filled, and this calculation can't be relied on for which of its orbitals are filled.", "By Löwdin's projections, Co1's d orbitals hold 7.11 electrons, and dxy + dx²−y² − (dxz + dyz)/2 − dz² is +0.38, with z along the axis of Vzz; Co2's d orbitals hold 7.10 electrons, and dxy + dx²−y² − (dxz + dyz)/2 − dz² is +0.42, with z along the axis of Vzz. These counts move charge from anions to cations, so they compare only between sites with like neighbours, and to about 0.03 electron. A positive imbalance makes Vzz more positive, but uneven p orbitals, which aren't counted, often outweigh it.", "At Sr1, Sr2, Sr3, O1, O2, O3, O4, O5 and O6, a coarser mesh of k-points may change the gradient by up to a quarter, or by 0.04 × 10²¹ V/m² where it is small.", "Where the asymmetry is near 1, Vzz's sign and axis say little.", "The remaining notes are on the crystal's structure and ground state.", "The crystal's relaxation began in space group Amm2 with 14 atoms in the primitive cell, and didn't keep that symmetry.", "Two compounds that might be among its lowest competing phases, Co₃Cm₄O₁₀ (structure by analogy, space group P2_1/c, with 68 atoms in its primitive cell) and SrCo₂Cm₂O₇ (structure by analogy, space group P4_2/mnm, with 48 atoms in its primitive cell), went uncalculated, so the energy above the hull may be too low.", "The electrons with a U may settle in several states, and this is the lowest that a search found in this cell.", "The crystal comes out as a metal with its U, which suits insulators: a U favours moments, and an order of charges or orbitals that would open a gap can be missed.", "Spin–orbit coupling takes the ground state's density of states at the Fermi level from 0.06 to 0.08 per eV per atom."]}, "run_times": {"this_property": ["r²SCAN+U single point with electric field gradients, 2 runs (14 atoms, spin-polarised): 2.7 min (480 k-points) and 8.3 min (1,152 k-points) on 16 vCPUs (Intel Xeon).", "r²SCAN+U single point (14 atoms, 480 k-points, spin-polarised): 2.6 min on 16 vCPUs (Intel Xeon).", "Together these used 3.6 vCPU-hours."]}}